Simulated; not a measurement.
{"formula": "Ba2PN3", "space_group": "P-1", "property": "Seebeck coefficient against doping and temperature", "of": {"carriers": "holes"}, "method": {"name": "Boltzmann equation at a constant relaxation time, on HSE06's bands with spin–orbit coupling, as our own script fitted them to its levels and r²SCAN's", "program": "The DFT code and BoltzTraP2 26.3.1", "known_error": "In our only tests with gaps over 1 eV in r²SCAN, on three oxides and TiCoSb, whose gaps reach 2.2 eV, it fell short of all 14 measured coefficients, typically by a third."}, "notes": ["BoltzTraP2 interpolated the bands from 515 k-points that symmetry leaves distinct, and misses further points near the edges by about 1 meV.", "Each mass is that of one parabolic band with as many holes and the same conductivity or Seebeck coefficient.", "The values without an axis are for grains of all orientations side by side. In so low a symmetry the axes are the conductivity's principal ones, which are found anew at each doping and temperature.", "While one sign of carrier conducts, the coefficient depends on how the relaxation time changes with energy, and not on its length. The second set of values has scattering in proportion to the density of states, which in doped crystals missed measurements by more, nearly always falling short, and sometimes had the wrong sign.", "The highest power factor is sought among the dopings of 10¹⁷ to 10²¹ per cm³ that give the coefficient the carriers' own sign, and leave the Fermi level within 0.5 eV of the gap.", "Doping only moves the Fermi level in the static crystal's bands, which is crude at 10²¹ per cm³. Phonon drag and polarons are left out, and whether the crystal can be so doped or so heated isn't calculated.", "The remaining notes are on the crystal's structure and ground state.", "The gap in r²SCAN is typically 20 to 30% too narrow, by our tests."], "structure": {"cell": {"a": 5.942, "b": 6.208, "c": 6.973, "alpha": 72.72, "beta": 66.41, "gamma": 62.31}, "sites": [["Ba", "2i", 0.0752, 0.1921, 0.1602], ["Ba", "2i", 0.3289, 0.5605, 0.3028], ["P", "2i", 0.3744, 0.0552, 0.6797], ["N", "2i", 0.1817, 0.3365, 0.7266], ["N", "2i", 0.3166, 0.9616, 0.4979], ["N", "2i", 0.3914, 0.8489, 0.887]], "relaxed_in": "r²SCAN", "starting_structure": "a guess, made by putting other elements into another crystal's structure, and relaxing or resizing it with learned potentials"}, "values": {"net_doping_per_cm3": [1e+18, 1e+19, 1e+20, 1e+21], "seebeck_coefficient_microvolt_per_K": {"300 K": [623, 426, 243, 108], "600 K": [736, 538, 342, 157], "900 K": [776, 578, 380, 184]}, "seebeck_coefficient_with_scattering_by_density_of_states_microvolt_per_K": {"300 K": [524, 327, 141, 27], "600 K": [643, 445, 251, 87], "900 K": [708, 510, 314, 130]}, "seebeck_coefficient_by_axis_microvolt_per_K": {"best conducting": {"300 K": [612, 416, 233, 108], "600 K": [734, 536, 341, 160], "900 K": [777, 579, 381, 186]}, "second": {"300 K": [620, 424, 241, 104], "600 K": [732, 534, 338, 152], "900 K": [771, 573, 375, 179]}, "third": {"300 K": [664, 467, 278, 116], "600 K": [750, 552, 354, 160], "900 K": [782, 584, 385, 188]}}, "conductivity_over_relaxation_time_1e18_per_ohm_m_s": {"300 K": [0.015, 0.15, 1.5, 12], "600 K": [0.011, 0.11, 1.0, 8.9], "900 K": [0.0078, 0.078, 0.77, 6.9]}, "conductivity_over_relaxation_time_by_axis_1e18_per_ohm_m_s": {"best conducting": {"300 K": [0.021, 0.21, 2.0, 15], "600 K": [0.014, 0.14, 1.4, 12], "900 K": [0.01, 0.1, 1.0, 9.0]}, "second": {"300 K": [0.018, 0.18, 1.8, 14], "600 K": [0.012, 0.12, 1.2, 10], "900 K": [0.0088, 0.088, 0.87, 7.6]}, "third": {"300 K": [0.0067, 0.067, 0.69, 6.4], "600 K": [0.0058, 0.058, 0.58, 5.0], "900 K": [0.0045, 0.045, 0.44, 3.9]}}, "fermi_level_below_the_valence_band_top_eV": {"300 K": [-0.12, -0.06, 0.01, 0.1], "600 K": [-0.31, -0.19, -0.07, 0.07], "900 K": [-0.53, -0.36, -0.17, 0.02]}, "conductivity_mass_in_electron_masses": {"300 K": [1.8, 1.8, 1.9, 2.4], "600 K": [2.6, 2.6, 2.7, 3.2], "900 K": [3.6, 3.6, 3.6, 4.1]}, "seebeck_mass_in_electron_masses": {"300 K": [2.7, 2.8, 3.0, 3.9], "600 K": [3.3, 3.3, 3.3, 3.3], "900 K": [3.0, 3.0, 3.0, 2.8]}, "highest_power_factor_over_relaxation_time_1e10_W_per_m_K2_s": {"300 K": 14, "600 K": 22, "900 K": 23}, "doping_at_that_power_factor_per_cm3": {"300 K": 7e+20, "600 K": 8e+20, "900 K": 9e+20}, "seebeck_coefficient_at_that_power_factor_microvolt_per_K": {"300 K": 126, "600 K": 178, "900 K": 194}, "gap_of_these_bands_eV": 2.92}, "ground_state": {"method": "r²SCAN", "program": "dft", "energy_above_hull_meV_per_atom": 0, "magnetic_order": "none"}, "notes_on_the_results": {"notes": ["The bands are r²SCAN's, corrected by a fit to HSE06's own levels at 50 k-points. Near the edges the fit misses a point that is left out of it by about 5 meV, on average.", "The bands have a gap of 2.92 eV, against a gap of 2.23 eV in r²SCAN with spin–orbit coupling.", "Within 0.3 eV of their top, the valence bands have maxima at Γ (one valley), at a point near k = (−0.11, 0.43, 0.24) (2 valleys, 0.06 eV lower) and at the zone-boundary point k = (0, 0.5, 0.5) (one valley, 0.29 eV lower). Here k is in the reciprocal axes of the conventional cell. Valleys with a barrier of under 15 meV between them count as one."]}, "run_times": {"this_property": ["r²SCAN+SOC single point with band energies, 6 runs (12 atoms, 48 k-points): from 11 s (bands at 17 k-points) to 44 s (bands at 149 k-points) on 16 vCPUs, summing to 2.5 min.", "Gaussian-process model of a hybrid's correction to the bands, 3 runs: 3 s each on 4 vCPUs, summing to 9 s.", "HSE06+SOC single point with band energies, 2 runs (12 atoms, 3×3×3 k-mesh, light settings): 78 s (bands at 20 k-points) and 95 s (bands at 16 k-points) on 16 vCPUs (Intel Xeon).", "BoltzTraP2, band interpolation and Boltzmann transport (12 atoms, 10 bands, 515 irreducible k-points): 10 s on 4 vCPUs (Intel Xeon).", "BoltzTraP2, band interpolation and search for valleys (12 atoms, 10 bands, 515 irreducible k-points): 6 s on 4 vCPUs (Intel Xeon).", "Together these used 88 vCPU-minutes."]}}